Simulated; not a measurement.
{"formula": "Ba4Zr3O10", "space_group": "I4/mmm", "property": "point defect", "of": {"defect": "K on Ba's site", "site": ["Ba", "4e", 0, 0, 0.2963]}, "method": {"name": "HSE06 supercell at one k-point, with the atoms held where r²SCAN left them after a search in PBEsol, and corrected for its size", "program": "VASP 6.6.1, with our DFT code for the band gap and the permittivities, and pydefect 0.10.1 for the correction", "known_error": "Only two deep acceptors' levels were checked, which were 0.06 and 0.13 eV deeper than measured; it binds localised holes less deeply than our study in r²SCAN, by up to 2 eV in the widest gaps."}, "notes": ["Charges from +1 to −1 were calculated, in a supercell of 85 atoms whose images lie 9.4 Å apart. There, at one mean-value k-point, away from Γ, VASP relaxed eleven defect structures with PBEsol, and then, with r²SCAN, the best at each charge that the defect held. A relaxation stops, often at its first step in the second functional, once it is predicted to gain under 4 meV more in the first or 8 meV in the second, and that gain is counted. One that runs out of steps may have up to 50 meV left. The size correction (after Kumagai and Oba) uses a static permittivity of 28 to 47 by axis. Of two sites it is on the one that is lowest at a charge of −1, by 0.25 eV in PBEsol. Its other charges were started only there, and on another site its levels may differ.", "This K has no valence electron left to give once the defect's charge is −1, so at +1 the further holes are on the host's atoms. Only the nearest neighbours are listed, so longer bonds may be left out.", "The remaining notes are on the crystal's structure and ground state.", "The gap in r²SCAN is typically 20 to 30% too narrow, by our tests."], "caution": "Some of these results are doubtful; see the notes after them.", "structure": {"cell": {"a": 4.204, "c": 30.258}, "sites": [["Ba", "4e", 0, 0, 0.2963], ["Ba", "4e", 0, 0, 0.4311], ["Zr", "2a", 0, 0, 0], ["Zr", "4e", 0, 0, 0.1399], ["O", "4c", 0, 0.5, 0], ["O", "4e", 0, 0, 0.0695], ["O", "4e", 0, 0, 0.2089], ["O", "8g", 0, 0.5, 0.139]], "relaxed_in": "r²SCAN", "starting_structure": "a calculated one from the Alexandria database"}, "values": {"host_band_gap_eV": 4.69, "stable_charges": [1, -1], "transition_levels": [{"charges": "+1/-1", "above_valence_band_eV": 0.65, "below_conduction_band_eV": 4.04}]}, "ground_state": {"method": "r²SCAN", "program": "our DFT code", "energy_above_hull_meV_per_atom": 0, "magnetic_order": "none"}, "notes_on_the_results": {"notes": ["VASP then ran HSE06 on three of the defect's structures and on the perfect cell, with the atoms held. Those are the states that were stable in r²SCAN or might become so, and the hybrid hasn't tested any other charge. The valence-band top is the perfect cell's highest level, moved by r²SCAN's step from its k-point to the true top, and the gap of 4.7 eV is HSE06's by our DFT code.", "As the Fermi level rises through the gap, the defect's charge goes from +1 to −1. (+1/−1) lies 0.65 eV above the valence-band top and 4.04 eV below the conduction-band bottom. It takes more than one electron at once (negative U), and there the charge 0 lies 0.16 eV higher.", "Counting from the valence-band top, the study from r²SCAN's energies, in the same gap, has (+1/0) unsettled at 0.37 eV; (0/−1) at 0.72 eV. That study's energy at a charge of 0 isn't plain r²SCAN's, whose self-interaction tends to spread a carrier. The trapped hole's energy is taken from its orbital, as calculated in the same structure without that carrier.", "At a charge of −1, it has 9 O at 2.68 to 3.12 Å, where Ba had 9 O at 2.64 to 2.98 Å. At a charge of +1, it has 9 O at 2.84 to 3.21 Å, where Ba had 9 O at 2.64 to 2.98 Å, and one O atom has moved 1.1 Å off its site, and two O have formed a bond of 1.52 Å.", "At a charge of +1, HSE06 leaves a force of 0.8 eV/Å, net of any in the perfect cell, on an atom, so that state might gain up to some tenths of an eV by relaxing. With self-interaction taken out, the study in r²SCAN traps a hole 0.72 eV from the valence-band top, at a charge of 0. Methods can differ by half an eV or more on such a carrier, even on one structure.", "HSE06 often makes so wide a gap too narrow, by a few tenths of an eV or, in the widest, by over 2 eV, so levels may lie further from one edge or both than is given, and one just inside the true gap may be missed."]}, "run_times": {"this_property": ["Our DFT code, r²SCAN single point (17 atoms, 49 k-points): 16 s on 4 vCPUs (Intel Xeon Platinum 8124M).", "Our DFT code, HSE06 single point with band energies (17 atoms, 25 k-points, bands at 3 k-points): 31 s on 16 vCPUs (AMD EPYC).", "Our DFT code, r²SCAN single point with band energies (17 atoms, 81 k-points, bands at 4 k-points): 5 s on 16 vCPUs (AMD EPYC).", "Our DFT code, r²SCAN DFPT Γ-point phonons, permittivity and Born charges with their ground state (17 atoms, 49 k-points, further k-points of its own for the field's response): 30 s on 16 vCPUs (AMD EPYC).", "pydefect, finite-size charge corrections, 20 runs: 2 to 6 s each on 4 vCPUs (AMD EPYC), summing to 62 s.", "Its runs, timed or not, include those on the perfect crystal, and the semilocal search for the defect's structures."]}}